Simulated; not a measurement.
{"formula": "BaSr2WO6", "space_group": "P2_1/c", "property": "elastic stiffness", "method": {"name": "r²SCAN, from the stresses under strains of about 1% with the atoms relaxed, at 0 K", "program": "dft", "known_error": "In our tests of r²SCAN on semiconductors and insulators without moments, the bulk modulus was typically 6% from the measured one (167 crystals), and the shear modulus 4%, mostly too high (57)."}, "notes": ["The constants are the independent ones, in Voigt's notation, with x along a and y in the plane of a and b.", "The first three moduli are a polycrystal's, as Hill's means of Reuss's and Voigt's bounds, and they give the sound speeds and the Debye temperature. The hydrostatic bulk modulus is a single crystal's, in the limit of zero pressure. The minimum conductivity is Cahill's estimate of what vibrations alone would carry in the same solid fully disordered, at high temperature, and isn't the crystal's.", "An elastically stable crystal can still have unstable vibrations.", "The values leave out spin–orbit coupling.", "The remaining notes are on the crystal's structure and ground state.", "In a wide-gap oxide of Ti, V, Nb, Ta, Mo or W, the gap in r²SCAN is typically 0 to 15% below the measured edge of absorption, by our tests."], "values": {"bulk_modulus_GPa": 100, "shear_modulus_GPa": 44.9, "young_modulus_GPa": 117, "poisson_ratio": 0.31, "elastically_stable": true, "elastic_constants_GPa": {"C11": 169, "C12": 84.0, "C13": 69.0, "C22": 187, "C23": 54.9, "C33": 145, "C44": 41.8, "C55": 52.9, "C66": 39.0, "C15": -1.9, "C25": -10.2, "C35": 17.5, "C46": -5.2}, "density_g_per_cm3": 6.27, "hydrostatic_bulk_modulus_GPa": 99.2, "bulk_modulus_bounds_GPa": [99.2, 102], "shear_modulus_bounds_GPa": [43.6, 46.2], "universal_anisotropy_index": 0.33, "bulk_over_shear_modulus": 2.24, "young_moduli_along_x_y_z_GPa": [115, 138, 106], "linear_compressibilities_along_x_y_z_per_TPa": [2.62, 2.74, 4.73], "longitudinal_sound_speed_km_per_s": 5.06, "transverse_sound_speed_km_per_s": 2.68, "mean_sound_speed_km_per_s": 2.99, "debye_temperature_K": 356, "minimum_lattice_thermal_conductivity_W_per_m_K": 0.92}, "structure": {"cell": {"a": 5.848, "b": 6.309, "c": 10.252, "beta": 123.88}, "sites": [["Ba", "2a", 0, 0, 0], ["Sr", "4e", 0.2207, 0.0464, 0.733], ["W", "2d", 0.5, 0, 0.5], ["O", "4e", 0.1896, 0.1566, 0.4663], ["O", "4e", 0.262, 0.7477, 0.909], ["O", "4e", 0.4103, 0.0842, 0.295]], "relaxed_in": "r²SCAN", "starting_structure": "a calculated one from the Alexandria database"}, "ground_state": {"method": "r²SCAN", "program": "dft", "energy_above_hull_meV_per_atom": 77, "magnetic_order": "none"}, "run_times": {"this_property": ["r²SCAN relaxation in a fixed cell for the elastic constants, 9 runs (20 atoms, 60 k-points): from 9 s (1 step) to 22 s (5 steps) on 16 vCPUs (AMD EPYC), summing to 2.4 min."]}}